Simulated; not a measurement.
{"material": "amorphous SiO₂/largely crystalline HfO₂ with an oxide layer of In, at 3.6×10¹⁴ cations/cm²", "family": "thinner and thicker dipole layers between amorphous silica and largely crystalline hafnia", "design": {"dopant": "In", "codopant": null, "share": 50, "cations": 4}, "added_cations_1e14_per_cm2": {"In": 3.63}, "method": "Learned potentials made this structure. NEP89 quenched the two films, and PET-MAD relaxed them, and then, with every mass set to 25 u, melted the middle of the stack at 5000 K, held it at 3200 K for 4.5 ps, cooled it to 1400 K in 9 ps and then to 100 K, and relaxed it. r²SCAN at 500 eV (PAW, Γ point, dipole correction) then relaxed it for up to 12 steps, towards 0.12 eV/Å. Atoms tagged 0 stayed where the potentials put them, and those tagged 2 moved as one body. The undoped stacks' and crystalline oxides' values were calculated beforehand in the DFT code, with the same PAW files. A threshold shift is the vacuum step of a blank, which is the same stack with a layer of HfO₂, less this stack's. The blank's layer has as many cations as this one. What HSE06 adds to the blank is taken from a blank with eight. No cell was tested for whether bonds still join the silica to the hafnia.", "check_against_measurements": "At this dose the method failed its check. With La, Al and Y, mean shifts from the blank were 0.165 V off, where predicting no shift gives 0.166, though the three came out in the measured order. From the stack with no layer, which wasn't the check's zero, they were 0.05 V off. The measured values were interpolated or scaled from other doses, and the other elements and quantities are unchecked at this one. No measured shift was compared for In.", "limits": "There is no silicon channel, gate metal or fixed charge, and the layer was put at the interface by hand. The potentials have no explicit long-range electrostatics. PET-MAD's energies favour large dipoles more than r²SCAN's do, so it probably exaggerates differences between layers. The slab's free faces can set its gap. The melt's height is fixed by an assumed volume for each oxide, which the added thickness mostly repeats.", "note": "This is one small glass. Its step scatters from glass to glass by 0.6 to 1.2 V, depending on the layer, so only the mean of many is a prediction. A state's shares are as the DFT code divides it among the atoms, and another division would give other shares.", "zero_of_the_shifts": "The blank only adds HfO₂ to HfO₂, which should shift nothing, yet its vacuum step lies 0.21 ± 0.05 V from that of the stack with no layer, for an unknown cause. So the zero of these shifts is unsure by about that much, and those from the blank were mostly more negative than the measured ones. This layer's mean shift is negative from the blank and positive from the stack with no layer, so the calculation doesn't show which way it moves a threshold.", "threshold_shift_of_all_cells_V": {"mean": -0.152, "standard_error": 0.062, "cells": 127, "mean_from_the_stack_with_no_layer": 0.06}, "r2SCAN": {"vacuum_step_hafnia_less_silica_eV": -1.206, "slab_gap_eV": 3.486, "highest_filled_state_shares": {"O": 0.95, "Si": 0.0, "Hf": 0.05, "In": 0.0}, "lowest_empty_state_shares": {"O": 0.56, "Si": 0.08, "Hf": 0.04, "In": 0.32}, "threshold_shift_V": 0.123, "largest_force_left_eV_per_angstrom": 0.095, "dopants": {"In": {"effective_coordination_number": 3.95, "oxygen_bond_angstrom": 2.067, "share_of_its_oxygens_on_Si": 0.75, "share_of_its_oxygens_on_Hf": 0.44}}, "Si_O_Si_bridges": 40, "oxygens_on_one_Si": 16, "O_O_bonds": 0}, "structure_from_the_learned_potentials": {"cell_angstrom": [10.5, 10.5, 28.0], "elements": "O O Si Si Si Si O Si O O O Si O O O O O O O O Si Si Si Si O O O O O O O Si O O O O O O Si O Si O O O Si Si Si Si O O Si Si Si O O O Si O O O O O O Si Si Si O O O O O O Hf O O O Hf O Hf O O Hf Hf O Hf O O O O Hf O Hf Hf O O O O O O O O O O O O O O O O Hf O O Hf Hf O Hf O O O O Hf Hf Hf O Hf Hf Hf Hf O O O O O O Hf O O O O Hf Hf O O Hf O O In O O O In O In In", "tags": "0100001111100111010100100100001000100110110110111110111110110001001100001121112222212221222111221122212121111112122221121212122112112221121121211111111111", "positions_angstrom": [[1.488, 1.186, 7.063], [3.875, 1.502, 10.054], [5.208, 3.607, 6.407], [2.001, 6.512, 8.628], [0.108, 1.765, 7.758], [2.524, 10.424, 6.837], [10.268, 2.71, 11.794], [9.51, 8.802, 12.741], [3.883, 3.273, 12.094], [2.602, 10.427, 14.437], [7.746, 3.455, 12.615], [10.142, 4.735, 8.057], [2.964, 9.984, 8.356], [10.454, 9.624, 9.392], [4.734, 9.534, 10.222], [10.117, 10.012, 13.638], [0.076, 7.246, 5.264], [5.567, 0.525, 19.081], [6.92, 10.474, 6.276], [4.475, 0.606, 12.446], [5.449, 0.636, 6.61], [6.545, 5.991, 6.549], [3.195, 4.517, 11.141], [3.738, 6.014, 6.272], [5.057, 3.62, 8.024], [6.535, 4.065, 10.304], [7.717, 6.801, 5.793], [5.443, 2.107, 5.93], [2.614, 6.814, 5.44], [1.752, 9.341, 5.905], [2.138, 7.161, 10.054], [5.653, 4.68, 9.087], [9.348, 0.839, 7.248], [1.266, 7.563, 7.632], [9.217, 7.305, 9.728], [9.539, 5.99, 7.237], [3.376, 6.123, 7.857], [5.454, 8.566, 12.473], [9.204, 5.878, 10.51], [9.103, 8.836, 6.378], [4.382, 9.455, 11.801], [0.412, 1.86, 9.366], [10.342, 3.314, 7.277], [1.946, 1.37, 11.638], [6.967, 4.567, 11.814], [9.23, 7.217, 6.193], [3.543, 1.727, 11.631], [5.941, 2.779, 16.276], [4.287, 5.059, 10.067], [9.206, 4.675, 9.409], [0.947, 2.434, 10.801], [4.172, 0.146, 9.235], [0.101, 5.866, 15.399], [7.884, 5.899, 11.455], [10.429, 5.578, 11.581], [5.833, 9.229, 15.038], [1.055, 6.369, 12.452], [7.96, 9.428, 8.473], [1.977, 3.668, 10.493], [8.761, 9.255, 11.331], [6.523, 4.466, 5.981], [3.907, 4.44, 5.844], [3.986, 0.092, 6.09], [9.022, 8.942, 9.707], [1.427, 7.761, 6.015], [8.323, 10.082, 7.046], [5.827, 5.296, 12.786], [2.533, 5.655, 12.15], [5.176, 6.732, 6.082], [1.083, 5.178, 8.668], [6.45, 5.825, 8.2], [5.37, 0.556, 8.229], [4.077, 4.883, 18.312], [8.525, 7.923, 13.674], [7.463, 4.2, 20.914], [0.941, 5.154, 16.652], [7.395, 0.896, 18.427], [9.206, 7.966, 18.581], [7.464, 7.981, 22.293], [0.469, 6.734, 20.712], [3.964, 4.206, 20.924], [5.714, 5.317, 21.197], [3.962, 7.984, 22.299], [2.276, 0.15, 19.131], [5.714, 0.072, 21.206], [0.464, 4.205, 20.923], [9.213, 1.435, 22.686], [4.933, 1.463, 16.395], [2.213, 1.44, 22.693], [3.963, 2.736, 22.317], [5.714, 1.437, 22.683], [0.479, 6.452, 18.446], [7.477, 6.63, 18.675], [2.045, 1.14, 16.748], [2.214, 9.132, 22.73], [2.214, 3.884, 22.736], [4.097, 9.48, 17.408], [7.385, 9.906, 17.161], [9.21, 3.88, 22.735], [0.466, 9.459, 20.913], [3.956, 1.487, 20.73], [5.865, 5.257, 19.104], [2.212, 6.69, 22.677], [0.421, 7.942, 12.226], [7.462, 1.482, 20.728], [9.2, 5.491, 19.045], [6.002, 3.034, 14.686], [5.337, 6.56, 15.087], [0.988, 6.205, 14.066], [1.693, 3.191, 16.431], [3.05, 3.999, 15.12], [3.952, 6.735, 20.713], [5.58, 8.05, 16.606], [0.466, 7.982, 22.298], [5.716, 9.128, 22.725], [2.214, 0.078, 21.211], [7.464, 9.455, 20.907], [2.206, 5.385, 19.079], [7.454, 7.224, 16.702], [3.962, 9.459, 20.913], [8.974, 8.718, 16.829], [0.464, 2.735, 22.318], [3.796, 1.015, 18.13], [9.215, 6.685, 22.665], [0.52, 0.908, 18.361], [9.214, 5.316, 21.197], [2.213, 5.322, 21.202], [3.628, 8.175, 18.867], [5.877, 7.96, 18.709], [5.717, 3.882, 22.736], [4.017, 6.726, 17.471], [0.316, 2.725, 17.879], [5.712, 6.688, 22.664], [0.465, 1.487, 20.731], [7.464, 2.733, 22.314], [9.4, 4.933, 14.894], [1.717, 7.998, 18.576], [9.212, 9.125, 22.723], [10.346, 10.255, 16.66], [0.85, 0.408, 14.97], [9.215, 0.072, 21.206], [2.84, 9.14, 11.964], [7.462, 6.729, 20.709], [4.803, 4.663, 14.576], [5.267, 4.238, 16.669], [0.492, 2.386, 14.861], [6.567, 7.326, 13.541], [9.209, 0.353, 19.074], [10.272, 7.208, 16.271], [7.204, 2.453, 17.215], [4.536, 0.204, 14.718], [3.285, 3.024, 17.976], [9.572, 3.454, 13.506], [1.49, 9.027, 10.511]]}, "structure_after_r2SCAN": {"cell_angstrom": [10.5, 10.5, 28.0], "elements": "O O Si Si Si Si O Si O O O Si O O O O O O O O Si Si Si Si O O O O O O O Si O O O O O O Si O Si O O O Si Si Si Si O O Si Si Si O O O Si O O O O O O Si Si Si O O O O O O Hf O O O Hf O Hf O O Hf Hf O Hf O O O O Hf O Hf Hf O O O O O O O O O O O O O O O O Hf O O Hf Hf O Hf O O O O Hf Hf Hf O Hf Hf Hf Hf O O O O O O Hf O O O O Hf Hf O O Hf O O In O O O In O In In", "tags": "0100001111100111010100100100001000100110110110111110111110110001001100001121112222212221222111221122212121111112122221121212122112112221121121211111111111", "positions_angstrom": [[1.488, 1.186, 7.063], [3.952, 1.506, 10.068], [5.208, 3.607, 6.407], [2.001, 6.512, 8.628], [0.108, 1.765, 7.758], [2.524, 10.424, 6.837], [10.324, 2.727, 11.764], [9.29, 8.662, 12.705], [3.811, 3.188, 12.126], [2.302, 10.343, 14.18], [7.558, 3.142, 12.482], [10.142, 4.735, 8.057], [2.964, 9.984, 8.356], [10.409, 9.532, 9.573], [4.653, 9.474, 10.172], [9.859, 9.974, 13.424], [0.076, 7.246, 5.264], [5.154, 0.203, 18.743], [6.92, 10.474, 6.276], [4.424, 0.438, 12.409], [5.449, 0.636, 6.61], [6.545, 5.991, 6.549], [3.172, 4.431, 11.084], [3.738, 6.014, 6.272], [5.057, 3.62, 8.024], [6.54, 4.002, 10.237], [7.717, 6.801, 5.793], [5.443, 2.107, 5.93], [2.614, 6.814, 5.44], [1.752, 9.341, 5.905], [2.099, 7.139, 10.073], [5.653, 4.68, 9.087], [9.348, 0.839, 7.248], [1.266, 7.563, 7.632], [9.111, 7.206, 9.668], [9.539, 5.99, 7.237], [3.376, 6.123, 7.857], [5.688, 8.393, 12.157], [9.175, 5.788, 10.458], [9.103, 8.836, 6.378], [4.452, 9.257, 11.753], [0.374, 1.788, 9.355], [10.342, 3.314, 7.277], [1.941, 1.227, 11.533], [6.932, 4.409, 11.772], [9.23, 7.217, 6.193], [3.536, 1.608, 11.625], [5.526, 2.642, 16.031], [4.286, 5.015, 10.075], [9.163, 4.597, 9.353], [0.949, 2.356, 10.756], [4.172, 0.146, 9.235], [-0.188, 5.694, 15.147], [7.951, 5.692, 11.517], [10.496, 5.514, 11.382], [5.377, 8.913, 14.753], [1.009, 6.261, 12.376], [7.96, 9.428, 8.473], [2.013, 3.552, 10.404], [8.521, 9.022, 11.31], [6.523, 4.466, 5.981], [3.907, 4.44, 5.844], [3.986, 0.092, 6.09], [8.952, 8.846, 9.715], [1.427, 7.761, 6.015], [8.323, 10.082, 7.046], [5.779, 5.135, 12.696], [2.522, 5.528, 12.142], [5.176, 6.732, 6.082], [1.083, 5.178, 8.668], [6.45, 5.825, 8.2], [5.37, 0.556, 8.229], [3.609, 4.714, 18.012], [8.318, 7.922, 13.816], [6.985, 3.918, 20.56], [0.495, 4.879, 16.414], [6.961, 0.702, 18.064], [8.636, 7.763, 18.068], [6.986, 7.699, 21.939], [-0.01, 6.452, 20.357], [3.486, 3.924, 20.569], [5.236, 5.034, 20.843], [3.484, 7.702, 21.945], [1.872, -0.213, 18.805], [5.236, -0.21, 20.852], [-0.014, 3.923, 20.569], [8.735, 1.153, 22.332], [4.567, 1.297, 16.254], [1.735, 1.158, 22.339], [3.485, 2.454, 21.963], [5.236, 1.155, 22.329], [-0.011, 6.229, 18.116], [7.048, 6.485, 18.295], [1.679, 0.907, 16.547], [1.736, 8.85, 22.376], [1.736, 3.602, 22.382], [3.61, 9.263, 17.023], [7.119, 9.873, 16.667], [8.732, 3.598, 22.381], [-0.012, 9.177, 20.559], [3.478, 1.204, 20.376], [5.394, 5.041, 18.763], [1.734, 6.407, 22.322], [0.271, 7.832, 12.267], [6.984, 1.2, 20.374], [8.722, 5.276, 18.698], [5.546, 2.776, 14.425], [4.698, 6.293, 14.742], [0.886, 6.022, 13.968], [1.275, 2.961, 16.306], [2.59, 3.68, 14.898], [3.474, 6.453, 20.359], [4.952, 7.703, 16.264], [-0.012, 7.7, 21.944], [5.238, 8.846, 22.371], [1.736, -0.204, 20.857], [6.986, 9.173, 20.553], [1.695, 5.114, 18.744], [6.906, 6.996, 16.235], [3.484, 9.177, 20.559], [8.468, 8.479, 16.221], [-0.015, 2.453, 21.964], [3.373, 0.83, 17.93], [8.737, 6.403, 22.311], [0.054, 0.548, 18.084], [8.736, 5.034, 20.843], [1.735, 5.04, 20.848], [3.094, 8.062, 18.549], [5.399, 7.729, 18.302], [5.239, 3.6, 22.382], [3.423, 6.534, 17.182], [-0.169, 2.368, 17.631], [5.234, 6.406, 22.31], [-0.013, 1.205, 20.376], [6.986, 2.451, 21.96], [9.088, 4.893, 14.513], [1.218, 7.772, 18.33], [8.734, 8.843, 22.369], [9.986, 9.917, 16.376], [0.569, 0.224, 14.816], [8.737, -0.21, 20.852], [2.956, 8.799, 12.05], [6.984, 6.446, 20.355], [4.291, 4.378, 14.224], [4.788, 4.076, 16.353], [0.096, 2.168, 14.75], [6.318, 7.099, 13.538], [8.725, 0.092, 18.759], [9.972, 7.005, 16.038], [6.796, 2.365, 16.974], [4.216, 0.031, 14.628], [2.873, 2.809, 17.77], [9.326, 3.188, 13.417], [1.47, 8.987, 10.702]]}, "run_times": ["melt and quench of 2 cells with the learned potential PET-MAD, 64 runs (154 atoms): 1,990 to 5,156 s each on 4 vCPUs (AMD EPYC, Intel Xeon).", "r²SCAN relaxation, 127 runs (154 atoms): 94 to 569 s each on 16 vCPUs (AMD EPYC, Intel Xeon).", "HSE06 single point, 4 runs (154 atoms): 332 to 412 s each on 16 vCPUs (AMD EPYC)."]}